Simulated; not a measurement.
{"formula": "ZnS", "space_group": "P6_3mc", "property": "pair of antisites", "of": {"defect": "S and Zn on each other's sites", "charge": 0}, "method": {"name": "r²SCAN supercell, relaxed in a fixed cell", "program": "dft", "known_error": "It wasn't checked against measurement; in seven tests a larger cell changed it by up to 0.34 eV, and may change it by more where the two atoms aren't neighbours or leave their sites."}, "notes": ["Two nearby atoms of unlike elements, from among S and Zn, were exchanged in a supercell of 140 atoms that repeats every 10.1 Å, and all atoms were relaxed in the fixed cell.", "Only the neutral defect was calculated, though in a crystal with a gap a charged one may cost less.", "An element's sites are numbered in the order in which the structure lists them.", "The remaining notes are on the crystal's structure and ground state.", "The gap in r²SCAN is typically 20 to 30% too narrow, by our tests."], "values": {"energy_to_exchange_two_nearby_atoms_eV": 7.51}, "structure": {"cell": {"a": 3.811, "c": 31.137}, "sites": [["Zn", "2a", 0, 0, 0], ["Zn", "2a", 0, 0, 0.2002], ["Zn", "2b", "1/3", "2/3", 0.1001], ["Zn", "2b", "1/3", "2/3", 0.4001], ["Zn", "2b", "1/3", "2/3", 0.8001], ["S", "2a", 0, 0, 0.0749], ["S", "2a", 0, 0, 0.2751], ["S", "2b", "1/3", "2/3", 0.1752], ["S", "2b", "1/3", "2/3", 0.475], ["S", "2b", "1/3", "2/3", 0.8751]], "relaxed_in": "r²SCAN", "starting_structure": "a measured one from the Crystallography Open Database"}, "ground_state": {"method": "r²SCAN", "program": "dft", "energy_above_hull_meV_per_atom": 0, "magnetic_order": "none"}, "notes_on_the_results": {"notes": ["The cheapest pair that stays exchanged is S2–Zn2 (2.33 Å), whose exchange takes 7.51 eV.", "The mean distance to the atoms that were nearest to each site goes from 2.33 to 2.46 Å with Zn on S2's site (1 S and 3 Zn, which end at 2.16 to 2.56 Å) and from 2.33 to 2.51 Å with S on Zn2's site (1 Zn and 3 S, which end at 2.16 to 2.63 Å).", "The exchanged atoms' moments: S +0.4 μB, against +0.0 on its own site. Each is counted in a sphere whose size follows the atom's shortest bond, so part of a change can come from that. It has a moment of 2.00 μB. The crystal's gap in r²SCAN is 2.72 eV, and the swap leaves 1.0 electrons in it, about 0.4 eV above the valence band, and 1.0 electrons in it, about 0.8 eV above the valence band, and 2.0 electrons in it, about 1.2 eV above the valence band, and 2.0 empty states in it, about 1.9 eV above the valence band, and 2.0 empty states in it, about 2.3 eV above the valence band.", "A learned potential (PET-OMat) gave DFT its first guesses, and found no other low minimum by pushing the atoms around this pair, leaving aside any in which it goes back. Also relaxed: S1–Zn1 (2.33 Å), 0.03 eV higher; S5–Zn5 (2.33 Å), 0.04 eV higher; S4–Zn4 (2.33 Å), 0.04 eV higher; S3–Zn3 (2.34 Å), 0.08 eV higher; S5–Zn2 (5.87 Å), 0.14 eV higher; S1–Zn2 (5.45 Å), 0.16 eV higher; S4–Zn3 (4.47 Å), 0.61 eV higher. S1–Zn3 (2.34 Å), S4–Zn1 (2.33 Å), S5–Zn4 (2.33 Å), S2–Zn5 (2.33 Å), S3–Zn2 (2.33 Å) and S1–Zn2 (3.90 Å) don't count, since on relaxing one of the two atoms goes back to its own site. Further pairs were relaxed only with that potential, which puts S2–Zn4 (4.47 Å), S5–Zn1 (4.47 Å), S3–Zn5 (4.47 Å) and 8 more higher, though it can misrank them, but can't rule out S1–Zn3 (4.47 Å), S3–Zn2 (4.47 Å), S5–Zn4 (4.47 Å) and 6 more. The relaxation kept any symmetry that the pair has, which may be all that stops its atoms from going back."]}, "run_times": {"this_property": ["Choice of a supercell, 2 runs: 1 to 2 s each on 16 vCPUs.", "The learned potential PET-OMat, relaxations of a supercell with an antisite pair, 2 runs (140 atoms): 3.1 min (6 defect positions) and 5.2 min (28 defect positions) on 16 vCPUs (AMD EPYC).", "r²SCAN relaxation in a fixed cell, 21 runs (140 atoms, 4 k-points): from 44 s (5 steps) to 4.2 min (26 steps) on 16 vCPUs (AMD EPYC), summing to 46 min.", "r²SCAN single point, 46 runs: from 15 s (20 atoms, 63 k-points) to 2.8 min (140 atoms, 9 k-points, spin-polarised) on 16 vCPUs (AMD EPYC), summing to 76 min.", "r²SCAN single point (20 atoms, 28 k-points): 23 s on 4 vCPUs (AMD EPYC).", "Together these used 35 vCPU-hours.", "Its runs, timed or not, include those on the perfect crystal."]}}